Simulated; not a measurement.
{"formula": "Sc4Ti3O12", "space_group": "P-1", "property": "orbital make-up of the electronic states", "method": {"name": "r²SCAN, with Löwdin's projections of the states", "program": "our DFT code", "known_error": "In our tests on 61 crystals, our DFT code and VASP agreed within 0.05 eV on a centre and 1 point on a share nine times in ten, but another choice of orbitals often changes a share by 10 to 60% of itself, and typically moves a centre by 0.1 eV, or by 0.3 for an early metal's d and 0.7 for a metal's p."}, "notes": ["Our DFT code projects the states on free atoms' orbitals, made orthogonal by Löwdin's method, and our own script averages over energy, so counts and shares are approximate.", "A shell's centre is the mean energy of the middle 80% of its filled states, over all its element's atoms, and its marks are the means around their 10% and 90% points. Its count includes its share of the bonds, so a formally empty shell has one too.", "What a shell has below the lowest energy that is counted, as in the 2s bands of N, O and F, is left out, so its count can be short.", "Energies are from the valence-band top, and states are counted down to −12 eV. A shell may have gaps between its marks, so its centre is a mean and needn't be a level. Weight in a distant band can pull a mark far out, and the centre too.", "The shares of the highest filled and the lowest empty state are means over any states that are degenerate with them. Those within 0.3 eV can differ, since a flatter band nearby can outweigh that state.", "The rest of the states lies in shells that aren't named, such as most elements' outer s, or in no orbital, as between the atoms. Most metals' empty p shells aren't projected on, so their neighbours' counts and shares take in part of that weight.", "The d shell of Sc is wide enough to take in part of the neighbours' states, so its weight in the filled states can be too high.", "The remaining notes are on the crystal's structure and ground state.", "In a wide-gap oxide of Ti, V, Nb, Ta, Mo or W, the gap in r²SCAN is typically 0 to 15% below the measured edge of absorption, by our tests."], "structure": {"cell": {"a": 5.874, "b": 6.027, "c": 12.067, "alpha": 99.55, "beta": 99.97, "gamma": 98.63}, "sites": [["Sc", "2i", 0.1133, 0.1363, 0.407], ["Sc", "2i", 0.1988, 0.3867, 0.683], ["Sc", "2i", 0.198, 0.3831, 0.1837], ["Sc", "2i", 0.3672, 0.6934, 0.9474], ["Ti", "2i", 0.1043, 0.1551, 0.9134], ["Ti", "2i", 0.3445, 0.6606, 0.4441], ["Ti", "2i", 0.492, 0.9877, 0.7395], ["O", "2i", 0.0694, 0.8259, 0.9634], ["O", "2i", 0.0828, 0.4086, 0.8403], ["O", "2i", 0.0824, 0.4205, 0.3406], ["O", "2i", 0.096, 0.8165, 0.4595], ["O", "2i", 0.1727, 0.0262, 0.2018], ["O", "2i", 0.1929, 0.0469, 0.6945], ["O", "2i", 0.3149, 0.4255, 0.0393], ["O", "2i", 0.3227, 0.4254, 0.5363], ["O", "2i", 0.4122, 0.0883, 0.9048], ["O", "2i", 0.4119, 0.6924, 0.2939], ["O", "2i", 0.4292, 0.6889, 0.7777], ["O", "2i", 0.4713, 0.1255, 0.4103]], "relaxed_in": "r²SCAN", "starting_structure": "a calculated one from the Materials Project"}, "values": {"filled_shells": {"Sc 3d": {"electrons_per_atom": 1.2, "centre_eV": -2.7, "lower_mark_eV": -4.2, "upper_mark_eV": -0.9}, "Ti 3d": {"electrons_per_atom": 1.9, "centre_eV": -3.1, "lower_mark_eV": -4.2, "upper_mark_eV": -1.2}, "O 2p": {"electrons_per_atom": 4.9, "centre_eV": -2.23, "lower_mark_eV": -4.0, "upper_mark_eV": -0.5}}, "shares_within_0.3_eV_of_the_valence_band_top_percent": {"O 2p": 94, "Sc 3d": 3, "Ti 3d": 2, "the rest": 2}, "shares_within_0.3_eV_of_the_conduction_band_bottom_percent": {"Ti 3d": 83, "O 2p": 9, "Sc 3d": 6, "the rest": 2}, "shares_of_the_highest_filled_state_percent": {"O 2p": 95, "Ti 3d": 2, "Sc 3d": 2, "the rest": 1}, "shares_of_the_lowest_empty_state_percent": {"Ti 3d": 86, "O 2p": 7, "Sc 3d": 5, "the rest": 2}}, "ground_state": {"method": "r²SCAN", "program": "our DFT code", "energy_above_hull_meV_per_atom": 11, "magnetic_order": "none"}, "run_times": {"this_property": ["Our DFT code, r²SCAN single point with density of states (38 atoms, 75 k-points, 500-point k-mesh for the density of states): 2.2 min on 16 vCPUs (AMD EPYC)."]}}